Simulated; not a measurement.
{"formula": "Y3Mg3Co", "space_group": "Fd-3m", "property": "magnetic ground state among collinear orders", "method": {"name": "r²SCAN", "program": "dft", "known_error": "On metals of V to Ni other than oxides and halides in our tests, it told rightly whether a magnet has a net moment or is an antiferromagnet in 82 of 96, made strong magnets' net moments 14% too large on average, and gave moments to 13 of 22 that have no magnetic order. Its competing phases and elements may have used any of our builds. Put on one zero, their energies agreed within 0.13 meV per atom in nine of ten, but about one magnetic run in fifty ended in another state."}, "notes": ["r²SCAN puts the magnetic metals Cr, Fe and Co too low in energy beside many of their compounds, so one that has been made can seem unstable, most of all where that element is among its competing phases.", "This is the lowest state found from six collinear starts."], "structure": {"origin_choice": 2, "cell": {"a": 14.173}, "sites": [["Y", "48f", 0.4312, 0.125, 0.125], ["Mg", "16c", 0, 0, 0], ["Mg", "32e", 0.2046, 0.2046, 0.2046], ["Co", "16d", 0.5, 0.5, 0.5]], "relaxed_in": "r²SCAN", "starting_structure": "a calculated one from the Alexandria database"}, "values": {"magnetic_order": "none", "kind_of_order_is_decided_in_this_method": true, "net_moment_μB_per_formula_unit": 0.0}, "ground_state": {"method": "r²SCAN", "program": "dft", "energy_above_hull_meV_per_atom": 43}}